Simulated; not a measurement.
{"property": "migration barrier of a dopant or an impurity", "host": "ZnTe", "host_structure": "zinc-blende", "guest": "Al", "defect": "interstitial Al", "charge": 3, "unpaired_electrons": 0, "choice_of_charge": "A rough first look in r²SCAN tried the charges +3 and +1. This one was taken as the lowest of those over part of the gap. It needn't be the stable one at a given Fermi level.", "definition": "The highest point of the lowest path that was found on which the guest can travel without end in at least one direction, counted from the defect's lowest form (a form is a relaxed local minimum), at a fixed charge and spin. As for diffusion in equilibrium, the path needn't pass through that form, though a guest that starts there has to get out of it first. The guest may take a host atom's site while that atom stays beside it (within 3.3 Å for the lowest form, unless the path has a lower one, and about 4.7 Å on the way, or 0.3 Å more in the larger cell). It leaves out the energy to form the defect, and any trapping at others.", "method": "Plane-wave PAW DFT in our DFT code, on the host's r²SCAN lattice, with the supercell fixed and all atoms free. Forms were relaxed from many starts and joined by climbing-image elastic bands, in r²SCAN at 420 eV, in 64 sites with 2×2×2 k-points. The search then went on from its low forms and hops in 128 sites with one mean-value k-point. In all it took 40 relaxations and 10 bands in r²SCAN. r²SCAN's barrier is from single points on the deciding structures, at 520 eV with 2×2×2 k-points. HSE06's adds to each of those the change from r²SCAN to HSE06 in the 64-site cell, where both relaxed the forms and the bands. HSE06 had no search of its own. The barrier has no spin polarisation. Single points at 420 eV, with the searches' k-points, then tested the lowest form and the highest saddle against r²SCAN's triplet and, if that lay under 2.5 eV above, against a start with opposite spins. Warnings about magnetism can come from those. A charged cell has a uniform background, and no correction, which would nearly cancel in a barrier. There is no zero-point, thermal, spin–orbit or added dispersion term.", "known_errors": "Against measured barriers of interstitials, r²SCAN missed 13 in covalent semiconductors, mostly silicon, by 0.11 eV on average (at worst 0.75 too low); 5 of H, Li and He in TiO₂, SnO₂ and In₂O₃ by 0.42 eV on average (at worst 1.15 too low); and 10 loosely measured ones, most in nitrides, by 0.43 eV on average (at worst 1.15 too low). HSE06 did about as well. None was of a halogen or in HfO₂, ZrO₂ or Al₂O₃, and a measured barrier can include trapping or be along a harder direction. The search can miss a lower form or path. A second one, with other random starts and twice the effort, moved 3 of 97 barriers by over 0.1 eV. VASP, on the same structures, came within 0.02 eV of 18 r²SCAN barriers of closed-shell defects in hosts with a gap, on average, and 0.11 at worst.", "doubts": ["Some of these results are doubtful; see the notes after them."], "migration_barrier_eV": {"r2SCAN": 0.91, "HSE06": 0.97}, "r2SCAN_barrier_is_for_travel": "in all three dimensions", "directions": {"about": "These are r²SCAN's as relaxed, and those by extent count from form A. Directions and planes are in the conventional cell, and stand for their equivalents, which together may span more dimensions than one path does. All but the lowest had a lighter search, and so are upper bounds.", "r2SCAN_barriers_by_extent_of_travel_eV": {"in all three dimensions": 0.91}}, "path": {"about": "Structures and energies here are r²SCAN's as relaxed, before the final single points, and energies count from form A. A letter stands for all of a form's copies by symmetry, and a hop may be taken either way. Up to five of the lowest forms are listed, with those on the path. Other atoms than those named may lie well off their sites.", "forms": {"A": {"r2SCAN_energy_eV": 0.0, "is": "Al between the sites. Nearest to the guest are 4 Te at 2.63 to 2.64 Å and 6 Zn at 3.23 to 3.25 Å."}, "B": {"r2SCAN_energy_eV": 0.83, "is": "Al between the sites. Nearest to the guest are 4 Zn at 2.83 to 2.85 Å and 6 Te at 2.99 to 3.04 Å."}}, "hops": [{"hop": 1, "between": ["A", "B"], "largest_moves": "Al by 2.6 Å", "r2SCAN_energies_along_it_eV": [0.0, 0.16, 0.6, 0.83, 0.91, 0.87, 0.84], "is_the_highest": true}], "a_sequence_of_hops_that_repeats": [1, 1], "at_the_highest_saddle": "Nearest to the guest are 3 Te at 2.68 Å and 3 Zn at 2.78 to 2.79 Å."}, "r2SCAN_as_relaxed_by_sites_in_the_supercell_eV": {"64": 0.88, "128": 0.91, "64, for the larger cell's form and saddle": 0.88}, "structures": {"about": "The cells are the host's r²SCAN ones. The atoms are those within 4.5 Å of the guest, in Å from it, as r²SCAN relaxed them. The saddle needn't lie beside the lowest form.", "space_group": "F-43m (216)", "conventional_cell_ang": [[6.114, 0.0, 0.0], [0.0, 6.114, 0.0], [0.0, 0.0, 6.114]], "supercell_ang": [[0.0, 12.227, 12.227], [12.227, 0.0, 12.227], [12.227, 12.227, 0.0]], "lowest_form": ["Al 0.00 0.00 0.00", "Te 1.52 1.52 1.52", "Te 1.52 -1.52 -1.52", "Te -1.52 -1.52 1.52", "Te -1.52 1.52 -1.52", "Zn -3.23 0.00 0.00", "Zn 0.01 -3.24 0.00", "Zn 0.01 0.00 3.24", "Zn 0.01 0.00 -3.24", "Zn 0.01 3.24 0.00", "Zn 3.25 0.00 0.00"], "highest_saddle": ["Al 0.00 0.00 0.00", "Te 0.44 2.60 0.43", "Te 0.44 -0.43 -2.60", "Te -2.61 -0.44 0.44", "Zn -1.16 1.17 2.24", "Zn -1.16 -2.24 -1.17", "Zn 2.25 1.17 -1.17", "Zn 1.99 -1.98 1.98", "Te 0.44 -0.45 3.51", "Te 0.44 -3.51 0.45", "Te 3.52 -0.45 0.45"]}, "notes_on_the_results": {"doubts": ["In r²SCAN a form with the displaced host atom further from the guest, or the host further rearranged, lies up to 0.5 eV below the lowest compact form. It isn't the zero here, so the barrier may be too low by that much, or the defect may break up before it travels."]}, "warnings_in_any_run_including_those_set_aside": {"cutoff_below_recommended": "The cutoff of 420 eV is below the recommended 500 eV.", "neb_end_point": "The last end point is roughly 0.002 eV above its minimum, with a residual force of 0.0184 eV/Å, so the barrier from this end point is underestimated.", "lost_moment": "An atom or the cell lost its initial magnetic moment."}, "run_times": ["a first look at one charge, with several r²SCAN relaxations side by side, in our DFT code (65 atoms): 931 s on 16 vCPUs (AMD EPYC).", "a stretch of the search, which is many r²SCAN relaxations and elastic bands, in our DFT code, 2 runs (65 to 129 atoms): 1,379 to 5,195 s each on 16 vCPUs (AMD EPYC).", "r²SCAN single point, in our DFT code, 2 runs (65 atoms): 86 s each on 16 vCPUs (AMD EPYC).", "r²SCAN single point, at the higher cutoff and on the finer mesh, in our DFT code, 2 runs (129 atoms): 202 to 210 s each on 16 vCPUs (AMD EPYC).", "relaxations in r²SCAN and then in HSE06, in our DFT code (65 atoms): 455 s on 16 vCPUs (AMD EPYC).", "elastic bands in r²SCAN and then in HSE06, with their ends' relaxations, in our DFT code (65 atoms): 785 s on 32 vCPUs (AMD EPYC).", "HSE06 single point, in our DFT code (65 atoms): 307 s on 16 vCPUs (AMD EPYC).", "r²SCAN single points that test a closed shell against spin-polarised states, in our DFT code (129 atoms): 426 s on 16 vCPUs (AMD EPYC).", "r²SCAN and HSE06 single points that test a closed shell against spin-polarised states, in our DFT code, 2 runs (65 atoms): 1,746 to 2,257 s each on 16 vCPUs (AMD EPYC)."]}